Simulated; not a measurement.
{"material": "amorphous Sb₂₁Se₆₅Te₁₄", "family": "selector and phase-change alloys", "design": {"base": "Se", "second": "Te", "second_percent": 14, "third": "Sb", "third_percent": 21, "fourth": null, "fourth_percent": 0}, "nominal_atomic_percent": {"Sb": 21.0, "Se": 65.0, "Te": 14.0}, "method": "One cell of this glass. A learned potential (a NEP) made a melt of about 100 atoms at 1400 K. The DFT code then cooled it on r²SCAN+rVV10's own forces, from 1200 to 300 K at 14 K/ps under 0.3 GPa, at Γ, with large-core PAW datasets, a cutoff of 300 eV, a smearing of 0.15 eV, steps of 10 fs and a loose convergence of the electrons. It then relaxed the atoms and the volume at 0 K, with its usual datasets. One cell's values scatter about the glass's. The load was chosen to bring six trial glasses near their measured densities when a learned potential cooled them. So fast a quench leaves more disorder than a real glass has, and the composition may really crystallise or unmix. The DFT code calculated the cells in r²SCAN+rVV10 at Γ, without spin. A cell counts as relaxed if no force is over 0.15 eV/Å. A learned potential proposes how the ions follow a strain or a field, and directions in which it slides are pinned. That can leave one cell's modulus a fifth too high. The moduli are Voigt's averages, an upper bound. Neighbours are counted within 0.4 Å of the sum of their covalent radii but not across four-membered rings, and their means are over the atoms. The mean bond length averages each kind of bond's median. The formation energy is from the elements' crystals, in the same build and at the same cutoff but on their own k-meshes, with no correction. The electrons' responses are plain r²SCAN's. ε∞ and the Born charges are by perturbation theory, on a shifted 2×2×2 mesh. The spectrum is the DFT code's, of independent electrons on a 2×2×2 mesh, with the empty bands raised by HSE06's shift. Tauc's line is fitted where α is 100,000 to 400,000 per cm. The index is at 1550 nm, from that spectrum alone. The index leaves out the defects' absorption, below the Tauc gap or under 0.25 eV in r²SCAN. From that cut up to the foot of the range of Tauc's fit, or to 0.2 eV above the cut if that is higher, ε₂ is capped by a curve of Tauc's form, (1 − cut/E)², which is scaled to meet the spectrum there, so that ε₂ falls to zero with no step. That shape is a choice. The cut, and the share of ε₂ that the cap keeps, are the whole glass's. A nearly gapless cell's index can be a fifth from the others'. In plain r²SCAN this cell's gap is 1.06 eV at Γ, but 0.90 eV on the spectrum's mesh, so a gap at Γ overstates its band gap.", "check_against_measurements": "None of these values has been checked against measurements.", "atoms_in_the_cell": {"Sb": 22, "Se": 67, "Te": 14}, "density_g_per_cm3": 5.005, "youngs_modulus_gpa": null, "mean_coordination": 2.291, "mean_bond_length_angstrom": 2.576, "formation_energy_ev_per_atom": -0.046, "static_dielectric_constant": 19.284, "refractive_index": 3.184, "tauc_gap_ev": 1.275, "bulk_modulus_gpa": null, "shear_modulus_gpa": null, "electronic_dielectric_constant": 10.211, "hse06_gap_between_levels_at_gamma_ev": 1.424, "failures": [], "structure_relaxed_by_dft": {"cubic_cell_side_angstrom": 14.792, "positions_angstrom": {"Sb": [[13.827, 14.7, 5.534], [5.95, 14.784, 6.16], [6.86, 0.655, 14.393], [1.15, 12.737, 2.426], [7.264, 7.826, 10.271], [1.62, 2.419, 4.987], [4.835, 12.041, 14.442], [12.131, 7.033, 5.182], [12.684, 10.117, 8.622], [0.156, 1.305, 8.73], [4.789, 10.0, 7.249], [7.535, 12.282, 11.369], [11.225, 9.791, 11.67], [10.603, 8.956, 0.958], [14.626, 12.524, 13.714], [3.595, 8.61, 13.141], [10.85, 4.439, 1.912], [11.408, 5.797, 11.041], [1.138, 5.24, 8.914], [11.332, 12.576, 3.601], [1.748, 9.265, 9.782], [1.999, 6.158, 4.585]], "Se": [[9.99, 8.173, 13.326], [11.553, 11.903, 13.049], [9.259, 4.612, 10.2], [13.733, 11.754, 1.258], [8.588, 3.189, 1.454], [14.172, 11.875, 9.855], [9.866, 10.418, 4.066], [13.633, 6.655, 2.527], [5.74, 5.821, 10.977], [12.944, 14.528, 14.753], [9.969, 13.659, 1.684], [9.585, 8.551, 7.502], [2.689, 4.427, 6.46], [0.135, 6.194, 11.339], [1.086, 14.757, 10.882], [2.829, 3.555, 10.037], [4.122, 3.537, 14.35], [7.779, 11.662, 6.771], [9.198, 10.631, 10.2], [5.194, 5.616, 14.649], [10.773, 2.517, 13.148], [4.337, 13.092, 3.052], [5.172, 14.166, 12.898], [9.375, 14.131, 12.071], [13.893, 2.52, 5.816], [6.899, 4.285, 6.245], [7.596, 2.633, 7.768], [4.641, 0.364, 9.784], [1.92, 13.707, 0.199], [1.569, 2.88, 11.896], [4.416, 1.475, 7.703], [3.13, 11.132, 12.707], [4.763, 9.011, 0.633], [6.911, 5.657, 13.046], [4.26, 7.485, 6.675], [10.219, 14.149, 5.393], [12.49, 0.393, 8.573], [3.689, 14.072, 5.088], [2.891, 13.618, 9.894], [6.275, 13.006, 8.064], [12.876, 3.894, 10.094], [7.498, 7.486, 7.662], [7.972, 0.885, 10.9], [14.143, 9.118, 2.822], [2.366, 10.77, 7.694], [0.2, 0.292, 3.193], [12.505, 2.462, 2.259], [12.996, 10.873, 6.082], [4.362, 6.055, 3.351], [1.324, 4.988, 12.991], [14.134, 5.775, 5.949], [14.59, 9.673, 12.886], [8.72, 7.13, 1.546], [3.065, 7.062, 9.111], [11.336, 6.997, 7.718], [14.427, 8.24, 8.662], [12.604, 7.291, 0.504], [4.461, 10.726, 3.64], [9.854, 2.102, 7.347], [11.076, 4.78, 13.492], [6.057, 3.004, 4.436], [1.616, 4.094, 2.983], [5.383, 7.904, 4.372], [1.107, 14.341, 7.104], [8.086, 10.61, 2.503], [5.144, 2.033, 1.035], [7.36, 2.472, 12.553]], "Te": [[0.318, 9.832, 5.047], [10.701, 2.44, 9.791], [1.084, 8.18, 14.433], [13.3, 1.706, 13.266], [8.262, 6.718, 4.0], [7.615, 13.11, 2.571], [10.347, 4.779, 4.678], [8.084, 1.765, 3.486], [12.193, 13.292, 10.733], [10.005, 12.698, 7.477], [7.223, 10.704, 13.627], [2.656, 9.615, 2.064], [14.177, 3.404, 0.597], [5.276, 9.849, 10.054]]}}, "notes_on_the_results": {"why_null": "Values of youngs_modulus_gpa, bulk_modulus_gpa and shear_modulus_gpa that aren't known to be sound are left out."}, "run_times": ["melt and quench on a learned NEP in LAMMPS, and an anneal on PET-MAD-S 1.6, of which only 4 hot melts are used here, 6 runs (97 to 103 atoms): 835 to 1,078 s each on 4 vCPUs (AMD EPYC).", "r²SCAN+rVV10 dynamics in the DFT code, for one of a quench's four stages, 16 runs (97 to 103 atoms): 175 to 371 s each on one H100.", "r²SCAN+rVV10 relaxation, 4 runs (97 to 103 atoms): 177 to 308 s each on 8 vCPUs (Intel Xeon).", "r²SCAN optical spectrum and HSE06 levels in the DFT code, 4 runs (97 to 103 atoms): 159 to 217 s each on 16 vCPUs (AMD EPYC, Intel Xeon).", "elastic constants in the DFT code, with no result: 367 s on 16 vCPUs (Intel Xeon).", "r²SCAN response to a field in the DFT code, 4 runs (97 to 103 atoms): 21 to 28 s each on one H100.", "r²SCAN+rVV10 force constants in the DFT code, along moves proposed by the learned potential PET-MAD-S 1.6, 4 runs (97 to 103 atoms): 250 to 448 s each on 16 vCPUs (Intel Xeon).", "r²SCAN+rVV10 elastic constants in the DFT code, with the ions' moves proposed by the learned potential PET-MAD-S 1.6, 3 runs (97 to 103 atoms): 223 to 361 s each on 16 vCPUs (AMD EPYC)."]}